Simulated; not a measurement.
{"formula": "Bi2SiO5", "space_group": "Cmc2_1", "property": "orbital make-up of the electronic states", "method": {"name": "r²SCAN, with Löwdin's projections of the states", "program": "our DFT code", "known_error": "In our tests on 61 crystals, our DFT code and VASP agreed within 0.05 eV on a centre and 1 point on a share nine times in ten, but another choice of orbitals often changes a share by 10 to 60% of itself, and typically moves a centre by 0.1 eV, or by 0.3 for an early metal's d and 0.7 for a metal's p."}, "notes": ["Our DFT code projects the states on free atoms' orbitals, made orthogonal by Löwdin's method, and our own script averages over energy, so counts and shares are approximate.", "A shell's centre is the mean energy of the middle 80% of its filled states, over all its element's atoms, and its marks are the means around their 10% and 90% points. Its count includes its share of the bonds, so a formally empty shell has one too.", "What a shell has below the lowest energy that is counted, as in the 2s bands of N, O and F, is left out, so its count can be short.", "Energies are from the valence-band top, and states are counted down to −12 eV, or −17 for Bi 6s. A shell may have gaps between its marks, so its centre is a mean and needn't be a level. Weight in a distant band can pull a mark far out, and the centre too.", "The shares of the highest filled and the lowest empty state are means over any states that are degenerate with them. Those within 0.3 eV can differ, since a flatter band nearby can outweigh that state.", "The rest of the states lies in shells that aren't named, such as most elements' outer s, or in no orbital, as between the atoms.", "These states are calculated without spin–orbit coupling, which would split Bi 6p.", "The remaining notes are on the crystal's structure and ground state.", "With spin–orbit coupling a gap in r²SCAN is usually too narrow, so it needn't be nearer the real one than the gap without."], "values": {"filled_shells": {"Bi 6s": {"electrons_per_atom": 1.8, "centre_eV": -7.92, "lower_mark_eV": -9.9, "upper_mark_eV": -0.8}, "Bi 6p": {"electrons_per_atom": 1.3, "centre_eV": -3.5, "lower_mark_eV": -5.2, "upper_mark_eV": -1.1}, "Si 3p": {"electrons_per_atom": 0.9, "centre_eV": -4.91, "lower_mark_eV": -8.3, "upper_mark_eV": -2.0}, "O 2p": {"electrons_per_atom": 5.1, "centre_eV": -2.73, "lower_mark_eV": -6.5, "upper_mark_eV": -0.7}}, "shares_within_0.3_eV_of_the_valence_band_top_percent": {"O 2p": 76, "Bi 6s": 15, "Bi 6p": 6, "the rest": 2}, "shares_within_0.3_eV_of_the_conduction_band_bottom_percent": {"Bi 6p": 69, "O 2p": 9, "Bi 6s": 4, "Si 3p": 1, "the rest": 17}, "shares_of_the_highest_filled_state_percent": {"O 2p": 78, "Bi 6s": 14, "Bi 6p": 5, "the rest": 2}, "shares_of_the_lowest_empty_state_percent": {"Bi 6p": 71, "O 2p": 3, "Si 3p": 1, "the rest": 24}}, "structure": {"cell": {"a": 15.232, "b": 5.491, "c": 5.341}, "sites": [["Bi", "8b", 0.1654, 0.2186, 0], ["Si", "4a", 0, 0.3224, 0.4383], ["O", "4a", 0, 0.4777, 0.7037], ["O", "8b", 0.0909, 0.1742, 0.418], ["O", "8b", 0.2512, 0.4865, 0.2249]], "relaxed_in": "r²SCAN", "starting_structure": "a calculated one from the Materials Project"}, "ground_state": {"method": "r²SCAN", "program": "our DFT code", "energy_above_hull_meV_per_atom": 11, "magnetic_order": "none"}, "notes_on_the_results": {"notes": ["The remaining notes are on the crystal's structure and ground state.", "Without spin–orbit coupling, a wide gap in r²SCAN of an oxide of Bi is typically within about 10% of the measured edge of absorption."]}, "run_times": {"this_property": ["Our DFT code, r²SCAN single point with density of states (16 atoms, 5×5×5 k-mesh, 11×11×11 k-mesh for the density of states): 72 s on 16 vCPUs (AMD EPYC)."]}}